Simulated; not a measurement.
{"material": "Pnma NiGe(001) on P6/mmm LaZn₅(10-10)", "family": "joints between two conductors", "design": {"substrate": "LaZn5", "film": "NiGe", "fit": 1}, "method": "One abrupt interface between two stoichiometric slabs in vacuum, at 0 K, with the film strained to the substrate. Indices are on the axes of each space group's standard setting. Each crystal was relaxed beforehand in r²SCAN+rVV10 in VASP. The learned potential PET-MAD ranked its faces and endings, and with D3 chose the arrangement, and but for magnetic metals and some other magnets set the film's thinning and inner displacements and each slab's far face, which DFT holds as they are. r²SCAN+rVV10 in our DFT code (PAW, 480 eV, dipole correction) relaxed up to 6 Å on each side of the interface, and the same atoms of each slab alone, for up to three pairs of endings. The values are those of the pair with the highest work of separation less the cost of its two cuts, which is the potential's less what the bare slabs gain in DFT.", "check_against_measurements": {"summary": "The works were compared with published values for 30 pairs. The 6 pairs of solid elements, whose values rest on estimated surface energies, were 0.27 J/m² off (root mean square), but the 24 of a metal on a carbide, nitride or boride, mostly measured as liquid drops and then raised by 28% (the median by which the solid metals' calculated surface energies exceed their liquids' measured surface tensions), were 1.3 J/m² too high on average, and their differences hardly beat predicting none (1.15 against 1.26 J/m²). The work functions of 41 faces, nearly all of elements, were 0.31 eV off, and 0.11 eV too low on average. Works between other compounds, and the distance, are unchecked. About a fifth of the library was added after this comparison: most of its magnets, ordered alloys and semimetals, every crystal of over 24 atoms, and those with Pr, Nd or a noble gas.", "properties": {"work of separation": {"bar": "missed, with an error in a change of 1.18 J/m², against a bar of 0.45 and 1.44 for predicting no change", "least_change_taken_as_resolved": "1.45 J/m²"}, "contact potential": {"bar": "missed, with an error in a change of 0.41 eV, against a bar of 0.30 and 0.82 for predicting no change", "least_change_taken_as_resolved": "0.45 eV"}}}, "warnings": ["Nothing tests how far the two crystals would react in time, or whether this interface could be grown. Other faces, endings or oxygen contents can give very different values."], "substrate": {"formula": "LaZn5", "space_group": "P6/mmm", "lattice_lengths_A": [5.41, 5.41, 4.183], "face": "(10-10)", "cells_in_the_ending": 1, "outer_planes_before_relaxing": "LaZn, Zn at 1.6 Å, Zn₂ at 2.3 Å", "on_the_relaxed_bare_face": "each element's outermost atom lies at a depth of 0.0 Å for La and 0.0 Å for Zn", "bare_work_function_eV": 3.13}, "film": {"formula": "NiGe", "space_group": "Pnma", "lattice_lengths_A": [5.315, 3.426, 5.777], "face": "(001)", "cells_in_the_ending": 1, "outer_planes_before_relaxing": "Ge, Ni at 0.6 Å, Ni at 1.3 Å, Ge at 1.9 Å", "on_the_relaxed_bare_face": "each element's outermost atom lies at a depth of 0.0 Å for Ge and 0.8 Å for Ni", "note": "The lattice lengths are the unstrained crystal's, and the bare levels the strained film's.", "bare_work_function_eV": 4.59}, "fit": "5 cells of NiGe(001) on 4 of LaZn₅(10-10), with [100] along [1-210], in 90.5 Å² and 152 atoms; the film is strained by +1.8% and −2.3% in the plane and +0.3% along its normal", "values": {"work_of_separation_J_per_m2": 2.63, "shortest_distance_across_A": 2.35, "contact_potential_eV": 1.46}, "standard_errors": {}, "definitions": {"work_of_separation_J_per_m2": "The energy to part the interface into two relaxed slabs, with the film still strained.", "shortest_distance_across_A": "The shortest distance between an atom of the substrate and one of the film.", "contact_potential_eV": "The film's work function less the substrate's, on the bare faces that join."}, "search": ["the learned potential PET-MAD, with D3's dispersion, relaxed 30 placings of 3 pairs of endings, and has a work of separation of 2.86 J/m² for this one", "LaZn₅ ends, before relaxing and in one cell of its face, in LaZn, Zn at 1.6 Å, Zn₂ at 2.3 Å", "NiGe ends, before relaxing and in one cell of its face, in Ge, Ni at 0.6 Å, Ni at 1.3 Å, Ge at 1.9 Å"], "other_endings": ["in the same DFT with LaZn₅ ending in Zn, LaZn at 1.6 Å, which ranks 0.08 J/m² behind: contact potential +0.52 eV and work of separation 2.68 J/m², with a bare work function of 4.06 eV for LaZn₅ and Ni–Zn nearest across (its joined cell's furthest atom, of Ni, moved 0.72 Å)", "in the same DFT with LaZn₅ ending in Zn, Zn₂ at 0.8 Å, Zn at 1.6 Å, which ranks 0.13 J/m² behind: contact potential +0.41 eV and work of separation 2.44 J/m², with a bare work function of 4.18 eV for LaZn₅ and Ni–Zn nearest across (its joined cell's furthest atom, of Zn, moved 0.40 Å)"], "bonding": "shortest distance across 2.35 Å (Ge–Zn, the film's atom first); contacts within 1.17 times their covalent radii and 0.7 Å of both atoms' shortest: Ge–Zn 6.6 per nm² at 2.35–2.79 Å, Ni–Zn 4.4 per nm² at 2.63–2.82 Å, Ni–La 13.3 per nm² at 2.96–3.61 Å, Ge–La 7.7 per nm² at 3.00–3.55 Å", "structure": {"cell_A": [[0.0, 5.41, 0.0], [-16.732, 0.0, 0.0], [0.0, 0.0, 38.4]], "symbols": "Zn Zn Zn Zn La Zn Zn Zn Zn Zn La Zn Zn Zn Zn Zn La Zn Zn Zn Zn Zn La Zn Zn Zn Zn Zn La Zn Zn Zn Zn Zn La Zn Zn Zn Zn Zn La Zn Zn Zn Zn Zn La Zn Zn Zn Zn Zn La Zn Zn Zn Zn Zn La Zn Zn Zn Zn Zn La Zn Zn Zn Zn Zn La Zn Ge Ni Ni Ge Ge Ni Ni Ge Ge Ni Ni Ge Ge Ni Ni Ge Ge Ni Ni Ge Ge Ni Ni Ge Ge Ni Ni Ge Ge Ni Ni Ge Ge Ni Ni Ge Ge Ni Ni Ge Ge Ni Ni Ge Ge Ni Ni Ge Ge Ni Ni Ge Ge Ni Ni Ge Ge Ni Ni Ge Ge Ni Ni Ge Ge Ni Ni Ge Ge Ni Ni Ge Ge Ni Ni Ge Ge Ni Ni Ge", "substrate_atoms": 72, "positions_from_the_learned_potential_A": [[-12.56, 5.4, 7.0], [-10.46, 1.28, 7.77], [-10.46, 4.12, 7.77], [-12.55, 2.7, 8.1], [-12.55, 5.41, 9.98], [-10.46, 2.7, 9.94], [-12.55, 2.7, 11.51], [-10.46, 4.06, 12.26], [-10.46, 1.35, 12.26], [-12.55, 5.41, 13.04], [-12.54, 2.7, 14.54], [-10.44, 5.4, 14.58], [-12.55, 5.4, 16.11], [-10.47, 1.31, 16.91], [-10.47, 4.04, 16.86], [-12.59, 2.58, 17.54], [-12.64, 5.26, 19.31], [-10.68, 2.77, 19.07], [-8.37, 5.4, 7.0], [-6.28, 1.28, 7.77], [-6.28, 4.12, 7.77], [-8.37, 2.7, 8.1], [-8.36, 5.41, 9.98], [-6.28, 2.7, 9.94], [-8.37, 2.7, 11.51], [-6.27, 4.06, 12.26], [-6.27, 1.35, 12.26], [-8.37, 5.41, 13.04], [-8.36, 2.71, 14.6], [-6.27, 0.01, 14.61], [-8.37, 0.01, 16.2], [-6.29, 1.37, 16.94], [-6.27, 4.09, 16.88], [-8.41, 2.67, 17.68], [-8.52, 5.36, 19.46], [-6.32, 3.05, 19.1], [-4.19, 5.4, 7.0], [-2.1, 1.28, 7.77], [-2.1, 4.12, 7.77], [-4.19, 2.7, 8.1], [-4.18, 5.41, 9.98], [-2.09, 2.7, 9.94], [-4.18, 2.7, 11.51], [-2.09, 4.06, 12.26], [-2.09, 1.35, 12.26], [-4.18, 5.41, 13.04], [-4.19, 2.72, 14.6], [-2.11, 5.41, 14.59], [-4.18, 0.03, 16.23], [-2.07, 1.32, 16.91], [-2.08, 4.05, 16.84], [-4.16, 2.65, 17.69], [-4.05, 5.31, 19.49], [-1.88, 2.84, 19.02], [-0.01, 5.4, 7.0], [-14.65, 1.28, 7.77], [-14.65, 4.12, 7.77], [-0.01, 2.7, 8.1], [-16.73, 5.41, 9.98], [-14.64, 2.7, 9.94], [-0.0, 2.7, 11.51], [-14.64, 4.06, 12.26], [-14.64, 1.35, 12.26], [0.0, 5.41, 13.04], [-16.73, 2.71, 14.55], [-14.64, 5.39, 14.56], [-16.72, 5.4, 16.11], [-14.63, 1.27, 16.87], [-14.64, 4.01, 16.82], [-16.67, 2.59, 17.56], [-16.59, 5.28, 19.34], [-14.6, 2.73, 19.1], [-1.13, 0.12, 31.4], [-2.81, 4.0, 30.83], [-2.81, 1.22, 30.21], [-1.14, 2.84, 29.68], [-2.81, 4.95, 28.62], [-1.14, 1.17, 28.02], [-1.13, 3.85, 27.36], [-2.81, 2.21, 26.71], [-1.08, 0.13, 25.77], [-2.75, 3.92, 25.13], [-2.76, 1.17, 24.48], [-1.13, 2.81, 23.76], [-2.88, 4.83, 22.85], [-1.3, 1.13, 22.15], [-1.24, 3.87, 21.52], [-3.03, 2.4, 21.04], [-4.48, 0.12, 31.4], [-6.16, 4.0, 30.83], [-6.16, 1.22, 30.21], [-4.48, 2.84, 29.68], [-6.16, 4.95, 28.62], [-4.48, 1.17, 28.02], [-4.48, 3.85, 27.36], [-6.16, 2.21, 26.71], [-4.45, 0.14, 25.78], [-6.17, 3.95, 25.19], [-6.18, 1.23, 24.56], [-4.47, 2.81, 24.0], [-6.18, 5.05, 22.97], [-4.37, 1.12, 22.43], [-4.8, 3.7, 21.78], [-6.14, 1.76, 21.07], [-7.83, 0.12, 31.4], [-9.5, 4.0, 30.83], [-9.5, 1.22, 30.21], [-7.83, 2.84, 29.68], [-9.5, 4.95, 28.62], [-7.83, 1.17, 28.02], [-7.83, 3.85, 27.36], [-9.5, 2.21, 26.71], [-7.88, 0.14, 25.78], [-9.56, 3.9, 25.09], [-9.54, 1.17, 24.46], [-7.84, 2.83, 23.92], [-9.44, 4.83, 22.8], [-7.97, 1.13, 22.36], [-7.42, 3.71, 21.65], [-9.27, 2.53, 20.98], [-11.17, 0.12, 31.4], [-12.85, 4.0, 30.83], [-12.85, 1.22, 30.21], [-11.18, 2.84, 29.68], [-12.85, 4.95, 28.62], [-11.18, 1.17, 28.02], [-11.17, 3.85, 27.36], [-12.85, 2.21, 26.71], [-11.21, 0.13, 25.76], [-12.85, 3.88, 25.03], [-12.86, 1.19, 24.42], [-11.18, 2.79, 23.71], [-12.82, 5.03, 22.7], [-10.94, 1.14, 22.05], [-11.14, 3.88, 21.5], [-12.76, 2.36, 20.86], [-14.52, 0.12, 31.4], [-16.19, 4.0, 30.83], [-16.19, 1.22, 30.21], [-14.52, 2.84, 29.68], [-16.19, 4.95, 28.62], [-14.52, 1.17, 28.02], [-14.52, 3.85, 27.36], [-16.19, 2.21, 26.71], [-14.52, 0.12, 25.73], [-16.17, 3.89, 25.04], [-16.18, 1.19, 24.41], [-14.52, 2.81, 23.67], [-16.22, 4.97, 22.72], [-14.55, 1.15, 22.01], [-14.51, 3.86, 21.47], [-16.33, 2.39, 20.89]], "relaxed_positions_A": [[-12.56, 5.4, 7.0], [-10.46, 1.28, 7.77], [-10.46, 4.12, 7.77], [-12.55, 2.7, 8.1], [-12.55, 5.41, 9.98], [-10.46, 2.7, 9.94], [-12.55, 2.7, 11.51], [-10.46, 4.06, 12.26], [-10.46, 1.35, 12.26], [-12.55, 5.41, 13.04], [-12.54, 2.7, 14.56], [-10.43, 5.39, 14.62], [-12.54, 5.4, 16.15], [-10.45, 1.31, 16.97], [-10.47, 4.04, 16.92], [-12.58, 2.56, 17.6], [-12.63, 5.25, 19.38], [-10.66, 2.76, 19.14], [-8.37, 5.4, 7.0], [-6.28, 1.28, 7.77], [-6.28, 4.12, 7.77], [-8.37, 2.7, 8.1], [-8.36, 5.41, 9.98], [-6.28, 2.7, 9.94], [-8.37, 2.7, 11.51], [-6.27, 4.06, 12.26], [-6.27, 1.35, 12.26], [-8.37, 5.41, 13.04], [-8.36, 2.71, 14.61], [-6.27, -0.01, 14.64], [-8.36, 0.0, 16.28], [-6.26, 1.4, 16.97], [-6.26, 4.1, 16.98], [-8.38, 2.69, 17.75], [-8.53, 5.37, 19.54], [-6.26, 3.12, 19.25], [-4.19, 5.4, 7.0], [-2.1, 1.28, 7.77], [-2.1, 4.12, 7.77], [-4.19, 2.7, 8.1], [-4.18, 5.41, 9.98], [-2.09, 2.7, 9.94], [-4.18, 2.7, 11.51], [-2.09, 4.06, 12.26], [-2.09, 1.35, 12.26], [-4.18, 5.41, 13.04], [-4.17, 2.71, 14.61], [-2.1, 5.39, 14.62], [-4.17, 0.01, 16.29], [-2.06, 1.32, 16.96], [-2.05, 4.04, 16.91], [-4.15, 2.7, 17.74], [-3.97, 5.36, 19.55], [-1.85, 2.77, 19.11], [-0.01, 5.4, 7.0], [-14.65, 1.28, 7.77], [-14.65, 4.12, 7.77], [-0.01, 2.7, 8.1], [-16.73, 5.41, 9.98], [-14.64, 2.7, 9.94], [-0.0, 2.7, 11.51], [-14.64, 4.06, 12.26], [-14.64, 1.35, 12.26], [0.0, 5.41, 13.04], [-16.72, 2.7, 14.56], [-14.63, 5.37, 14.59], [-16.71, 5.4, 16.15], [-14.62, 1.25, 16.94], [-14.62, 4.0, 16.88], [-16.65, 2.57, 17.6], [-16.59, 5.26, 19.39], [-14.6, 2.71, 19.19], [-1.16, 0.11, 31.49], [-2.83, 4.0, 30.91], [-2.83, 1.21, 30.3], [-1.16, 2.83, 29.76], [-2.83, 4.94, 28.7], [-1.16, 1.17, 28.11], [-1.16, 3.85, 27.44], [-2.83, 2.21, 26.8], [-1.11, 0.12, 25.83], [-2.78, 3.9, 25.21], [-2.78, 1.17, 24.55], [-1.15, 2.82, 23.82], [-2.94, 4.82, 22.9], [-1.38, 1.14, 22.21], [-1.24, 3.9, 21.63], [-3.04, 2.48, 21.12], [-4.51, 0.11, 31.49], [-6.18, 4.0, 30.91], [-6.18, 1.21, 30.3], [-4.51, 2.83, 29.76], [-6.18, 4.94, 28.7], [-4.51, 1.17, 28.11], [-4.51, 3.85, 27.44], [-6.18, 2.21, 26.8], [-4.47, 0.14, 25.86], [-6.19, 3.94, 25.29], [-6.19, 1.22, 24.63], [-4.5, 2.83, 24.03], [-6.19, 5.04, 23.03], [-4.39, 1.12, 22.48], [-4.9, 3.65, 21.78], [-6.19, 1.69, 21.13], [-7.85, 0.11, 31.49], [-9.53, 4.0, 30.91], [-9.53, 1.21, 30.3], [-7.85, 2.83, 29.76], [-9.53, 4.94, 28.7], [-7.85, 1.17, 28.11], [-7.85, 3.85, 27.44], [-9.53, 2.21, 26.8], [-7.9, 0.13, 25.86], [-9.58, 3.89, 25.19], [-9.58, 1.17, 24.54], [-7.86, 2.83, 24.01], [-9.44, 4.82, 22.88], [-8.0, 1.13, 22.46], [-7.44, 3.67, 21.74], [-9.31, 2.53, 21.07], [-11.2, 0.11, 31.49], [-12.87, 4.0, 30.91], [-12.87, 1.21, 30.3], [-11.2, 2.83, 29.76], [-12.87, 4.94, 28.7], [-11.2, 1.17, 28.11], [-11.2, 3.85, 27.44], [-12.87, 2.21, 26.8], [-11.24, 0.12, 25.83], [-12.89, 3.87, 25.11], [-12.86, 1.19, 24.5], [-11.2, 2.82, 23.78], [-12.84, 5.06, 22.74], [-10.95, 1.14, 22.14], [-11.14, 3.91, 21.59], [-12.76, 2.39, 20.95], [-14.54, 0.11, 31.49], [-16.22, 4.0, 30.91], [-16.22, 1.21, 30.3], [-14.55, 2.83, 29.76], [-16.22, 4.94, 28.7], [-14.55, 1.17, 28.11], [-14.55, 3.85, 27.44], [-16.22, 2.21, 26.8], [-14.54, 0.12, 25.79], [-16.19, 3.87, 25.12], [-16.22, 1.19, 24.5], [-14.54, 2.82, 23.73], [-16.25, 5.04, 22.75], [-14.55, 1.17, 22.05], [-14.55, 3.89, 21.54], [-16.36, 2.39, 20.97]], "largest_force_eV_per_A": 0.028}, "run_times": ["structure search with the learned potential PET-MAD and D3 (152 atoms): 164 s on 16 vCPUs (Intel Xeon).", "r²SCAN+rVV10 relaxation of a slab in our DFT code, 7 runs (72 to 152 atoms): 156 to 2,266 s each on 16 vCPUs (Intel Xeon).", "r²SCAN+rVV10 single point of a slab in our DFT code, 7 runs (72 to 152 atoms): 62 to 680 s each on 16 vCPUs (AMD EPYC, Intel Xeon)."]}